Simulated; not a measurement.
{"formula": "Zr4TiZn7", "space_group": "P-1", "property": "magnetic ground state among collinear orders", "method": {"name": "r²SCAN", "program": "dft", "known_error": "On metals with no moment on V to Ni or in an f shell in our tests, it told rightly whether a magnet has a net moment or is an antiferromagnet in 4 of 7, gave moments to 7 of 18 that have no magnetic order, and made weak magnets' moments several times too large. Its competing phases and elements may have used any of our builds. Put on one zero, their energies agreed within 0.13 meV per atom in nine of ten, but about one magnetic run in fifty ended in another state."}, "notes": ["The moments are spins alone, and a site's is that within a sphere whose radius is about 0.4 of its atom's shortest bond.", "A label such as Zr2 counts that element's sites, in the structure's order.", "r²SCAN can give a metal moments that are too large, or that the real one lacks, and can choose the wrong order."], "caution": "Some of these results are doubtful; see the notes after them.", "values": {"magnetic_order": "antiferromagnetic", "kind_of_order_is_decided_in_this_method": true, "net_moment_μB_per_formula_unit": 0.0, "site_moments_μB": {"Zr2": [0.13, -0.13], "Ti": [0.88, -0.88]}, "list_of_orders": [{"order": "the ground state's order (spins opposed in all of the Ti–Ti pairs at 5.48 Å, none at 5.57 Å and all at 7.83 Å)", "energy_meV_per_magnetic_atom": -19.7}, {"order": "spins opposed in all of the Ti–Ti pairs at 5.48 Å, none at 5.57 Å and none at 7.83 Å", "energy_meV_per_magnetic_atom": -12.4}, {"order": "spins opposed in all of the Ti–Ti pairs at 5.48 Å, all at 5.57 Å and all at 7.83 Å", "energy_meV_per_magnetic_atom": -7.4}, {"order": "spins opposed in none of the Ti–Ti pairs at 5.48 Å, all at 5.57 Å and none at 7.83 Å", "energy_meV_per_magnetic_atom": -5.2}, {"order": "parallel spins", "energy_meV_per_magnetic_atom": 0}]}, "structure": {"cell": {"a": 5.482, "b": 5.577, "c": 7.831, "alpha": 79, "beta": 75.4, "gamma": 65.1}, "sites": [["Zr", "2i", 0.1509, 0.2616, 0.6269], ["Zr", "2i", 0.4847, 0.3528, 0.2043], ["Ti", "1a", 0, 0, 0], ["Zn", "1c", 0, 0.5, 0], ["Zn", "2i", 0.0433, 0.1797, 0.2886], ["Zn", "2i", 0.3294, 0.7363, 0.4557], ["Zn", "2i", 0.4915, 0.1534, 0.8705]], "relaxed_in": "r²SCAN", "starting_structure": "a calculated one from the Alexandria database"}, "ground_state": {"method": "r²SCAN", "program": "dft", "energy_above_hull_meV_per_atom": 106}, "notes_on_the_results": {"notes": ["By their coarse meshes of k-points, the list's energies can be several meV off.", "Spins are opposed in all of the Ti–Ti pairs at 5.48 Å and in none at 5.58 Å. The spins form alternating (101) layers, 4.5 Å apart.", "This is the lowest state found from nine collinear starts. The list's distances and energies, per Ti, are from rougher runs with fewer k-points, on the structure relaxed from parallel spins. With the two compared states relaxed and with the full k-points, this state lies 21 meV per Ti below parallel spins. The list leaves out further states, from +0.9 up."]}}